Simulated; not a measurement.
{"formula": "Ca2TaPt4Ge3", "space_group": "P-4m2", "property": "plasma frequency and Fermi velocity", "method": {"name": "r²SCAN", "program": "The DFT code and BoltzTraP2 26.3.1", "known_error": "In our tests on 28 metals, its plasma frequencies missed the measured ones by 13% in the median and were mostly too high, most of all in the magnets Fe and FeSn, at 1.7 and 2.6 times the measured."}, "notes": ["BoltzTraP2 interpolated the bands from 276 irreducible k-points. The sums over the Fermi surface are at 300 K, without spin–orbit coupling. The plasma frequency is Drude's, unscreened. All electrons are taken to have one mean free path λ, which isn't calculated. Correlations that make electrons heavier are left out."], "values": {"plasma_frequency_eV": 2.51, "rms_fermi_velocity_1e5_m_per_s": 2.65, "resistivity_times_mean_free_path_1e-16_ohm_m2": 22.7, "lowest_plasma_frequency_eV": 2.34, "highest_plasma_frequency_eV": 2.59, "resistivity_times_mean_free_path_along_best_axis_1e-16_ohm_m2": 21.0, "resistivity_times_mean_free_path_along_worst_axis_1e-16_ohm_m2": 27.4}, "structure": {"cell": {"a": 4.139, "c": 10.994}, "sites": [["Ca", "2g", 0, 0.5, 0.2642], ["Ta", "1a", 0, 0, 0], ["Pt", "1c", 0.5, 0.5, 0.5], ["Pt", "1d", 0, 0, 0.5], ["Pt", "2g", 0, 0.5, 0.86], ["Ge", "1b", 0.5, 0.5, 0], ["Ge", "2g", 0, 0.5, 0.6368]], "relaxed_in": "r²SCAN", "starting_structure": "a calculated one from the Alexandria database"}, "ground_state": {"method": "r²SCAN", "program": "dft", "energy_above_hull_meV_per_atom": 67, "magnetic_order": "none"}, "notes_on_the_results": {"notes": ["The plasma frequency is 2.59 eV in the ab plane and 2.34 along c, with a root mean square of 2.51. On their own k-mesh, these sums have 0.65 states per eV and atom at the Fermi level.", "The resistivity times λ is 21.0 × 10⁻¹⁶ Ω m² in the ab plane and 27.4 along c, with a harmonic mean of 22.7."]}, "run_times": {"this_property": ["r²SCAN single point with band energies (10 atoms, 256 k-points, bands at 50 k-points): 31 s on 4 vCPUs (Intel Xeon).", "r²SCAN single point with band energies, 4 runs (10 atoms, 256 k-points): from 12 s (bands at 276 k-points) to 32 s (bands at 320 k-points) on 16 vCPUs (AMD EPYC), summing to 84 s.", "BoltzTraP2, band interpolation and Boltzmann transport, 3 runs (10 atoms, 6 bands): from 3 s (50 irreducible k-points) to 3 s (276 irreducible k-points) on 4 vCPUs (Intel Xeon), summing to 9 s.", "Together these used 25 vCPU-minutes."]}}